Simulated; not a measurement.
{"formula": "BaWO4", "space_group": "I4_1/a", "property": "the optical frequencies, with the atoms that move in each", "method": {"name": "lattice dynamics at Γ, starting from the crystal as relaxed in HSE06", "program": "our DFT code", "run_in": "HSE06", "as_run": ["Our DFT code calculated the vibrations at Γ by perturbation theory in HSE06, for the relaxed crystal. The force constants come from a coarser k-mesh than usual, and are corrected by the change that r²SCAN shows between the two."], "in_general": "The harmonic frequencies at the zone centre of the primitive cell are calculated in the ground state's own method and magnetic order, for a metal or an insulator. They leave out the longitudinal shift, anharmonicity and the rest of the zone, so they can't show that a crystal is stable. Against 15 or more crystals' measurements, r²SCAN's and HSE06's highest frequency was typically 2 or 3% off, more if soft. Our DFT code gives the force constants, or VASP the forces on displaced atoms, from which our own scripts take them. The scripts impose the crystal's symmetry and the acoustic sum rule, and find the modes."}, "notes": ["Our DFT code calculated the vibrations at Γ by perturbation theory in HSE06, for the relaxed crystal. The force constants come from a coarser k-mesh than usual, and are corrected by the change that r²SCAN shows between the two."], "structure": {"origin_choice": 2, "cell": {"a": 5.657, "c": 12.725}, "sites": [["Ba", "4a", 0, 0.25, 0.125], ["W", "4b", 0, 0.25, 0.625], ["O", "16f", 0.1227, 0.0201, 0.7028]], "relaxed_in": "HSE06", "starting_structure": "a calculated one from the Materials Project"}, "values": {"lowest_optical_vibration_at_Γ_in_cm⁻¹": 65, "highest_vibration_at_Γ_without_the_longitudinal_shift_in_cm⁻¹": 959}, "notes_on_the_results": {"notes": ["Optical vibrations at Γ in cm⁻¹, each with the element that has the largest share of its kinetic energy: 65 (74% W), 78 (×2, 44% W), 96 (×2, 59% Ba), 103 (×2, 53% Ba), 107 (64% Ba), 123 (89% Ba), 128 (×2, 79% O), 154 (100% O), 187 (×2, 92% O), 209 (100% O), 273 (89% O), 304 (×2, 87% O), 327 (98% O), 332 (100% O), 355 (×2, 92% O), 356 (96% O), 380 (99% O), 386 (100% O), 809 (×2, 87% O), 816 (89% O), 821 (×2, 87% O), 846 (87% O), 958 (100% O), 959 (100% O). In a polar crystal these are the transverse frequencies.", "Each element's frequency in cm⁻¹, if one of its atoms moved in every primitive cell, all in step, with the other atoms held, as a root mean square over sites and directions: Ba 96, W 313 and O 526. The root mean square of all the frequencies at Γ, with the three acoustic ones as zero, is 450 cm⁻¹."]}, "run_times": {"this_calculation": ["Our DFT code, HSE06 DFPT Γ-point phonons with their ground state (12 atoms, 3×3×3 k-mesh): 12 min on 16 vCPUs (Intel Xeon).", "Our DFT code, r²SCAN DFPT Γ-point phonons with their ground state, 2 runs (12 atoms): 38 s (3×3×3 k-mesh) and 2.6 min (4×4×4 k-mesh) on 16 vCPUs.", "Together these used 4.2 vCPU-hours."]}}